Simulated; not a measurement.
{"formula": "GeS", "space_group": "Pnma", "property": "point defect", "of": {"defect": "interstitial Ge"}, "method": {"name": "DD-RSH-CAM supercell at one k-point, with the atoms held where r²SCAN+rVV10 left them after a search in PBEsol, and corrected for its size", "program": "VASP 6.6.1, with our DFT code for the band gap and the permittivities, and pydefect 0.10.1 for the correction", "known_error": "This sort of defect wasn't checked systematically, but donors' levels deeper than 0.1 eV were 0.4 eV from measured ones on average, and anion vacancies' 0.2 eV."}, "notes": ["Charges from +4 to 0 were calculated, in a supercell of 48 atoms whose images lie 9.6 Å apart. There, at one mean-value k-point, away from Γ, VASP relaxed 23 defect structures with PBEsol, and then, with r²SCAN+rVV10, the best at each charge that the defect held. A relaxation stops, often at its first step in the second functional, once it is predicted to gain under 4 meV more in the first or 8 meV in the second, and that gain is counted. One that runs out of steps may have up to 50 meV left. The size correction (after Kumagai and Oba) uses a static permittivity of 16 to 20 by axis.", "Only the nearest neighbours are listed, so longer bonds may be left out.", "The remaining notes are on the crystal's structure and ground state.", "The gap in r²SCAN+rVV10 is typically 20 to 30% too narrow, by our tests."], "caution": "Some of these results are doubtful; see the notes after them.", "structure": {"cell": {"a": 10.573, "b": 3.605, "c": 4.424}, "sites": [["Ge", "4c", 0.1244, 0.25, 0.1302], ["S", "4c", 0.3476, 0.25, 0.9902]], "relaxed_in": "r²SCAN+rVV10", "starting_structure": "a measured one from the Crystallography Open Database"}, "values": {"host_band_gap_eV": 1.65, "stable_charges": [4, 2, 0], "further_charges_may_be_stable": true, "transition_levels": [{"charges": "+4/+2", "above_valence_band_eV": 0.12, "below_conduction_band_eV": 1.53}, {"charges": "+2/0", "above_valence_band_eV": 0.73, "below_conduction_band_eV": 0.92}]}, "ground_state": {"method": "r²SCAN+rVV10", "program": "our DFT code", "energy_above_hull_meV_per_atom": 20, "magnetic_order": "none"}, "notes_on_the_results": {"notes": ["VASP then ran DD-RSH-CAM on five of the defect's structures and on the perfect cell, with the atoms held. Those are the states that were stable in r²SCAN or might become so, and the hybrid hasn't tested any other charge. The valence-band top is the perfect cell's highest level, moved by r²SCAN's step from its k-point to the true top, and the gap of 1.6 eV is DD-RSH-CAM's by our DFT code. DD-RSH-CAM's share of exact exchange falls from 100% at short range to 9% at long range, which is the inverse of the crystal's electronic permittivity, and is half way between at 0.4 Å.", "As the Fermi level rises through the gap, the defect's charge goes from +4 to +2, then 0. (+4/+2) lies 0.12 eV above the valence-band top and 1.53 eV below the conduction-band bottom. It takes more than one electron at once (negative U), and there the charge +3 lies 0.18 eV higher. (+2/0) lies 0.73 eV above the valence-band top and 0.92 eV below the conduction-band bottom. It takes more than one electron at once, but there the charge +1 lies 0.08 eV higher, so near that a negative U isn't shown. No negative state was found to be stable in the gap.", "Counting from the valence-band top, the study from r²SCAN+rVV10's energies, in HSE06's gap of 1.7 eV, has (+2/0) at 0.68 eV. That puts (+2/0) 1.01 eV below HSE06's conduction-band bottom.", "At a charge of +2, it has 3 S at 2.29 to 2.54 Å, and 3 Ge atoms have moved 1.0 Å away from it. At a charge of 0, it has 2 S at 2.50 to 2.62 Å and 3 Ge at 2.53 to 2.85 Å, and one Ge atom has moved 1.1 Å away from it. At a charge of +4, it has 4 S at 2.22 to 2.27 Å, and 2 Ge atoms have moved 1.1 to 1.3 Å away from it.", "No run was made at a negative charge, since the search stops where PBEsol shows no level of the defect's own for more electrons, so such a state isn't ruled out. That near the valence-band top, and at so high a charge, (+4/+2) may not lie in the gap at all, given the error of the correction for the cell's size. Not every starting structure settled in the search for a distortion that traps an electron at a charge of +4, so a lower state at a charge of +3 may have been missed."]}, "run_times": {"this_property": ["Our DFT code, r²SCAN DFPT permittivity and Born charges with their ground state (8 atoms, 120 k-points, 576-point k-mesh for the density and further k-points of its own for the field's response): 35 s on 16 vCPUs (AMD EPYC).", "Our DFT code, RPA@r²SCAN dielectric matrix at one q-point with its ground state (8 atoms, 4 k-points, 703 empty bands, 150 eV screening cutoff): 10 s on 16 vCPUs (AMD EPYC).", "Our DFT code, DD-RSH-CAM single point (8 atoms, 96 k-points): 46 s on 16 vCPUs (AMD EPYC).", "Our DFT code, DD-RSH-CAM's screened stand-in single point with band energies (8 atoms, 96 k-points, bands at 3 k-points): 66 s on 16 vCPUs (AMD EPYC).", "Our DFT code, r²SCAN single point, 2 runs (8 atoms): 4 s (60 k-points) and 7 s (240 k-points) on 4 vCPUs (AMD EPYC).", "Our DFT code, r²SCAN single point with band energies, 3 runs (8 atoms): from 4 s (60 k-points, bands at 14 k-points) to 10 s (60 k-points, bands at 100 k-points) on 4 vCPUs (AMD EPYC), summing to 21 s.", "Our DFT code, HSE06 single point with band energies (8 atoms, 96 k-points, bands at 3 k-points): 56 s on 16 vCPUs (AMD EPYC).", "Our DFT code, r²SCAN DFPT Γ-point phonons, permittivity and Born charges with their ground state (8 atoms, 120 k-points, 576-point k-mesh for the density and further k-points of its own for the field's response): 55 s on 16 vCPUs (AMD EPYC).", "pydefect, finite-size charge corrections, 30 runs: 2 to 3 s each on 4 vCPUs, summing to 66 s.", "Its runs, timed or not, include those on the perfect crystal, and the semilocal search for the defect's structures."]}}